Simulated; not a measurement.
{"formula": "Mg2Zn", "space_group": "I4/mcm", "property": "optical response and colour of a metal", "method": {"name": "r²SCAN", "program": "dft", "known_error": "In our tests on 21 metals, its reflectance near 633 nm missed the measured one by 4 percentage points in the median, but by 19 to 28 in copper, TiN and AuAl₂, and in an earlier test by 38 in VN."}, "notes": ["The spectrum is that of independent particles, without local fields or spin–orbit coupling. The free electrons' damping isn't calculated, but taken as 0.1 eV. The transitions between bands are smeared by 0.1 eV, and their lifetimes, which would smooth peaks and dips, are left out.", "A reflectance is a flat surface's at normal incidence, and the colour is that of its mirror reflection in daylight. They and ε are means over polarisations. The film is free-standing and has that mean ε, and the sunlight is AM1.5G. The sphere is far smaller than the wavelength, and a value for a range is a mean over photon energy.", "The lowest plasmon is taken as the first energy at which ε₁ rises through zero with an ε₂ under 2, or under 5 if that zero is sharp. The strongest peak of energy loss can lie far higher. Over 8 eV ε₁ often grazes zero, so the plasmon can be many eV wide, and another zero could have counted. Its energy hasn't been tested against measurement."], "values": {"unscreened_plasma_energy_of_free_electrons_eV": 7.43, "least_unscreened_plasma_energy_over_polarisations_eV": 7.32, "polarisation_of_plasmon_and_onset": "none, as they are those of the mean ε", "lowest_plasmon_eV": 11.6, "interband_onset_eV": null, "reflectance_percent": {"450 nm": 84, "550 nm": 85, "633 nm": 84, "650 nm": 84}, "permittivity_at_633_nm": {"ε1": -30, "ε2": 17}, "interband_ε2": {"0.5 eV": 96, "0.75 eV": 87, "1 eV": 66, "1.25 eV": 42, "1.5 eV": 26, "2 eV": 15, "3 eV": 5.2, "5 eV": 1.1}, "plasmonic_quality_−ε1/ε2_at_633_nm": 1.8, "colour_CIELAB": {"L*": 94, "a*": -1, "b*": 1, "C*": 1}, "sunlight_absorbed_by_an_opaque_piece_percent": 15, "daylight_through_a_10_nm_film_percent": 19, "width_of_hyperbolic_range_eV": 0.0, "absorption_of_a_small_sphere_in_water_um2_per_um3": {"400 to 700 nm": 7.1, "700 to 1350 nm": 1.6}, "mean_interband_ε2_from_800_to_2500_nm": 61}, "structure": {"cell": {"a": 6.689, "c": 5.201}, "sites": [["Mg", "8h", 0.1609, 0.6609, 0], ["Zn", "4a", 0, 0, 0.25]], "relaxed_in": "r²SCAN", "starting_structure": "a calculated one from the Alexandria database"}, "ground_state": {"method": "r²SCAN", "program": "dft", "energy_above_hull_meV_per_atom": 5, "magnetic_order": "none"}, "notes_on_the_results": {"notes": ["The free electrons' plasma energy is 7.43 eV (7.5 across c and 7.3 along c). With the transitions between bands, the lowest plasmon lies at 11.60 eV, where the mean ε₁ rises through zero and ε₂, with the free electrons' part, is 0.21.", "The mean ε₂ of the transitions between bands is already over 1 at 0.3 eV, the lowest energy that is looked at, so no onset is given. A clear window, in which it stays under 1 just above the plasmon, is looked for only where the plasmon lies under 5 eV.", "At 633 nm, depending on the polarisation, it reflects 82% across c and 88% along c, a contrast of 5 points by the unrounded values.", "The absorption of a small sphere of it in water has no strong, clear peak between 0.5 and 5 eV, but rises to 237 μm² per μm³ by 5 eV. The sphere's plasmon needs ε₁ near −3.5 and a small ε₂.", "The remaining notes are on the crystal's structure and ground state.", "The crystal's relaxation began in space group Ibam with 6 atoms in the primitive cell, and ended within 0.03 Å of the higher symmetry of space group I4/mcm."]}, "run_times": {"this_property": ["r²SCAN single point with independent-particle optics (6 atoms, 500 k-points, 250-point k-mesh for the optics, 69 bands, k·p interpolation between the k-points): 56 s on 4 vCPUs (AMD EPYC)."]}}